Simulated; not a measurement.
{"formula": "RhSn4S8", "space_group": "R-3m", "property": "magnetic moments under pressure", "method": {"name": "r²SCAN, from cells of slightly less and more volume with the shape and atoms relaxed, at 0 K", "program": "dft", "known_error": "In our tests of r²SCAN on three strongly magnetic metals, the net moment's fall with pressure was within 12% of the measured one in two of them, but three times too small in YFe₂, and in 29 crystals whose d ln m/d ln V was 1 or more, another meta-GGA found no magnetic order in half, and typically differed by a factor of two in the rest."}, "notes": ["The values leave out spin–orbit coupling."], "caution": "Some of these results are doubtful; see the notes after them.", "structure": {"cell": {"a": 7.471, "c": 17.937}, "sites": [["Rh", "3a", 0, 0, 0], ["Sn", "3b", 0, 0, 0.5], ["Sn", "9d", 0.5, 0, 0.5], ["S", "6c", 0, 0, 0.2488], ["S", "18h", 0.152, 0.848, 0.0805]], "relaxed_in": "r²SCAN", "starting_structure": "a calculated one from the Alexandria database"}, "values": {"log_moment_slope_with_log_volume": null, "hydrostatic_bulk_modulus_GPa": 56.6}, "ground_state": {"method": "r²SCAN", "program": "dft", "energy_above_hull_meV_per_atom": 56, "magnetic_order": "ferromagnetic"}, "notes_on_the_results": {"notes": ["With 2% less and more volume (steps of 0.02 in ln V), and the shape and atoms relaxed, in the same magnetic order, the pressure changes by +1.17 and −1.09 GPa, which is a bulk modulus of 56.6 GPa. Each 1% of volume changes a by 0.31% and c by 0.39%.", "The integral of the spin density's size, which is 0.06 μB per atom, changes by +0.70% when squeezed and by +0.97% when stretched. Those make no single slope, as where the spin state changes. The squeezed side alone gives a d ln m/d ln V of −0.35 and the stretched side 0.48, and neither counts as a result.", "The remaining notes are on the crystal's structure and ground state.", "DFT often gives a metal weak moments that the real one lacks, so this one's may not be real.", "The moments vanish in a run with spin–orbit coupling, so the magnetic order that is given may exist only without it."]}, "run_times": {"this_property": ["r²SCAN relaxation in a fixed cell, 5 runs (13 atoms, 7×7×7 k-mesh, spin-polarised): from 25 s (4 steps) to 46 s (3 steps) on 16 vCPUs, summing to 2.9 min."]}}